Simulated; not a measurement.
{"formula": "C8H2Ag5N5O9", "space_group": "P-1", "property": "Bader charges", "method": {"name": "r²SCAN+rVV10, with Bader's analysis of an all-electron density by linearised augmented plane waves (LAPW), on the structure that was relaxed by PAW", "program": "dft", "known_error": "We give no figure for the error by LAPW, which is used since the crystal has a C–C bond under 1.3 Å. How the electrons of a short C–C bond, triple or double, are divided between its two carbons is sensitive to the method and the basis, so those carbons' own charges are less sure than an element's mean."}, "notes": ["Sites are numbered by element in the order of the structure's list, and are given only where an element's atoms differ by 0.05 e or more.", "A Bader charge is not an oxidation state: in a salt it's usually smaller, and in an alloy it also counts how the atoms share the space.", "Our own script averages the atoms' charges, and gives any maximum of the density on a bond between two like atoms of a non-metal or metalloid to those atoms.", "The remaining notes are on the crystal's structure and ground state.", "r²SCAN+rVV10 puts Cu's and Ag's filled d levels too high, so such a compound's gap is typically 0.6 to 1.1 eV too narrow, and can close."], "caution": "The crystal's structure or ground state is in some doubt; see the notes after the results.", "structure": {"cell": {"a": 8.452, "b": 8.638, "c": 9.983, "alpha": 79.86, "beta": 77.33, "gamma": 78.07}, "sites": [["Ag", "2i", -0.0004, 0.3441, 0.0857], ["Ag", "2i", 0.0051, 0.9017, 0.637], ["Ag", "2i", 0.1073, 0.9747, 0.8638], ["Ag", "2i", 0.3874, 0.7137, 0.9439], ["Ag", "2i", 0.3959, 0.1135, 0.6737], ["C", "2i", 0.1149, 0.7902, 0.0334], ["C", "2i", 0.1366, 0.6787, 0.129], ["C", "2i", 0.1374, 0.0788, 0.6511], ["C", "2i", 0.1468, 0.5634, 0.2474], ["C", "2i", 0.1785, 0.1972, 0.5685], ["C", "2i", 0.1712, 0.3301, 0.4631], ["C", "2i", 0.2137, 0.5902, 0.3569], ["C", "2i", 0.2282, 0.4706, 0.4658], ["O", "2i", 0.2101, 0.3556, 0.8591], ["O", "2i", 0.2471, 0.0993, 0.0953], ["O", "2i", 0.2861, 0.6456, 0.7026], ["O", "2i", 0.2954, 0.974, 0.296], ["O", "2i", 0.362, 0.409, 0.9887], ["O", "2i", 0.421, 0.7381, 0.5043], ["O", "2i", 0.4762, 0.3065, 0.7991], ["O", "2i", 0.4976, 0.0329, 0.1329], ["O", "2i", 0.5054, 0.2403, 0.3048], ["N", "2i", 0.0892, 0.4277, 0.2523], ["N", "2i", 0.0992, 0.3146, 0.3593], ["N", "2i", 0.3448, 0.0362, 0.1739], ["N", "2i", 0.3497, 0.3563, 0.8811], ["N", "2i", 0.401, 0.7139, 0.6338], ["H", "2i", 0.2539, 0.7021, 0.3531], ["H", "2i", 0.2789, 0.4843, 0.5529]], "relaxed_in": "r²SCAN+rVV10", "starting_structure": "a measured one from the Crystallography Open Database"}, "values": {"mean_charges_e": {"Ag": 0.65, "C": 0.02, "O": -0.57, "N": 0.28, "H": 0.15}, "charges_of_unlike_sites_e": {"Ag1": 0.66, "Ag2": 0.58, "Ag3": 0.54, "Ag4": 0.72, "Ag5": 0.73, "C1": -0.09, "C2": -0.45, "C3": -0.14, "C4": 0.6, "C5": -0.38, "C6": 0.58, "C7": 0.04, "C8": 0.03, "O1": -0.56, "O2": -0.56, "O3": -0.58, "O4": -0.57, "O5": -0.6, "O6": -0.57, "O7": -0.55, "O8": -0.56, "O9": -0.58, "N1": -0.62, "N2": -0.65, "N3": 0.9, "N4": 0.91, "N5": 0.89}, "mean_basin_volumes_Å3": {"Ag": 18.7, "C": 10.2, "O": 13.4, "N": 7.8, "H": 5.0}}, "ground_state": {"method": "r²SCAN+rVV10", "program": "dft", "energy_above_hull_meV_per_atom": 784, "magnetic_order": "none"}, "notes_on_the_results": {"notes": ["The remaining notes are on the crystal's structure and ground state.", "Its volume ends 6% smaller than in the measured structure from which it began."]}, "run_times": {"this_property": ["r²SCAN+rVV10 all-electron LAPW single point with Bader charges (58 atoms, 60 k-points): 14 min on 16 vCPUs (Intel Xeon)."]}}